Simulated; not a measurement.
{"formula": "Ti2O3", "space_group": "R-3c", "property": "relaxed structure and ground state", "method": {"name": "r²SCAN", "program": "VASP 6.6.1", "in_general": "The crystal is relaxed with density functional theory in VASP, a plane-wave PAW code, using r²SCAN, a meta-GGA functional, with spin. DFT starts from a learned potential's guess (PET-MAD or PET-OMat) where that lies near the starting structure, and from the starting structure too where the guess goes far. A few collinear magnetic orders are tried wherever a moment survives, and the relaxation keeps the starting symmetry unless such an order lowers it. All this is at 0 K, for perfectly ordered crystals, without zero-point energy, spin–orbit coupling, a Hubbard U or long-range dispersion forces. VASP gives the energies, forces and stresses, and our own optimiser moves the atoms and the cell, with the stress corrected for the finite cutoff."}, "values": {"volume_Å3_per_atom": 10.31, "density_g_per_cm3": 4.63, "formation_energy_eV_per_atom": -3.18, "cohesive_energy_eV_per_atom": 6.73, "band_gap_eV": 0.0, "magnetic_order": "none"}, "structure": {"cell": {"a": 5.097, "c": 13.745}, "sites": [["Ti", "12c", 0, 0, 0.156], ["O", "18e", 0.3146, 0, 0.25]], "relaxed_in": "r²SCAN", "starting_structure": "a measured one from the Crystallography Open Database", "before_relaxation": {"space_group": "R-3c", "cell": {"a": 5.149, "c": 13.642}, "sites": [["Ti", "12c", 0, 0, 0.155], ["O", "18e", 0.317, 0, 0.25]]}}, "measured": ["Measured at an unlisted temperature: a = 5.149 Å and c = 13.642 Å (Zeitschrift für Kristallographie 117, 235, 1962; COD 9008082). The relaxed volume is 1.3% smaller. In the measured cell, the relaxed fractional coordinates put every atom within 0.02 Å of its measured place."], "notes_on_the_results": {"notes": ["Relaxed Ti₂O₃: space group R-3c, 10 atoms in the primitive cell, 10.31 Å³ per atom, 4.63 g/cm³", "Neighbours: Ti has 6 O (3 at 2.01 and 3 at 2.06 Å) [TiO₆ octahedron, angles 85 to 98°]. O has 4 Ti (2 at 2.01 and 2 at 2.06 Å). The shortest Ti–Ti distance is 2.59 Å.", "Formation energy: −3.180 eV per atom, from ω-Ti (space group P6/mmm, lower in r²SCAN than its usual form) and O₂ molecules.", "Cohesive energy: 6.73 eV per atom, from free atoms. The elements' own are Ti 4.67, O 2.81.", "Magnetism: no moments. No lower state came from starting with parallel or opposed spins.", "Band gap (r²SCAN): none, as the valence and conduction bands overlap, by at least 0.35 eV. The density of states at the Fermi level, averaged over about 0.1 eV, is 0.21 per eV per atom."]}, "run_times": {"this_calculation": ["VASP, r²SCAN single point, 8 runs (10 atoms): from 77 s (128 k-points, light settings) to 4.5 min (448 k-points) on 4 vCPUs, summing to 22 min.", "VASP, r²SCAN single point, 2 runs (20 atoms, 64 k-points, spin-polarised, light settings): 4.4 to 9.0 min each on 16 vCPUs.", "The learned potential PET-OMat, finite-difference Hessian to precondition DFT's relaxation (10 atoms): 13 s on 4 vCPUs (AMD EPYC).", "VASP, r²SCAN relaxation (10 atoms, 6×6×6 k-mesh, 3 steps): 2.7 min on 16 vCPUs (Intel Xeon).", "VASP, r²SCAN single point with band energies (10 atoms, 448 k-points, bands at 586 k-points): 12 min on 16 vCPUs (AMD EPYC).", "Together these used 8.9 vCPU-hours."]}}